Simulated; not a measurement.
{"formula": "HgIn2Te4", "space_group": "I-42m", "property": "an insulator's quasiparticle gap, as photoemission measures it", "method": {"name": "G₀W₀, starting from the crystal as relaxed in r²SCAN+rVV10", "program": "dft", "settings": {"start": "r²SCAN"}, "as_run": ["G₀W₀ from r²SCAN, by the DFT code, on the structure that r²SCAN+rVV10 relaxed in the DFT code, with the screening's full dependence on frequency and without spin–orbit coupling or phonons."], "by_quantity": ["band gap, least direct gap: G₀W₀ from r²SCAN"], "in_general": "One step of many-body perturbation theory corrects a starting functional's band edges for screened exchange and correlation. Excitons, phonons and spin–orbit coupling, which usually lower absorption edges, are left out. Started from r²SCAN it averaged 0.1 eV above 24 simple solids' measured gaps, and started from HSE06 0.3, scattering by 0.2. From r²SCAN, shallow filled d levels left gaps too narrow, by 1.4 eV in CuCl and 0.5 in ZnO, probably partly because our basis is incomplete. The DFT code calculates the quasiparticle levels. Our own scripts extrapolate them in plane waves and k-points, interpolate the corrections onto the crystal's denser bands, and for heavy atoms may estimate spin–orbit coupling from its effect in r²SCAN.", "caveats": ["Two orderings of Hg and In have been reported. This is the one in I-42m, and the one in I-4 is calculated apart."]}, "notes": ["G₀W₀ from r²SCAN, by the DFT code, on the structure that r²SCAN+rVV10 relaxed in the DFT code, with the screening's full dependence on frequency and without spin–orbit coupling or phonons."], "values": {"band_gap_by_G₀W₀_from_r²SCAN_in_eV": 1.34, "least_direct_gap_by_G₀W₀_from_r²SCAN_in_eV": 1.34, "excess_of_the_least_direct_gap_over_the_band_gap_by_G₀W₀_from_r²SCAN_in_eV": 0}, "structure": {"cell": {"a": 6.217, "c": 12.663}, "sites": [["Hg", "2a", 0, 0, 0], ["In", "4d", 0, 0.5, 0.25], ["Te", "8i", 0.2794, 0.2794, 0.1131]], "relaxed_in": "r²SCAN+rVV10", "starting_structure": "a guess, made by ordering Hg and In as in a defect stannite, in the cell of an entry of the Crystallography Open Database"}, "notes_on_the_results": {"notes": ["Band gap by G₀W₀: 1.34 eV, direct, at Γ.", "In r²SCAN without rVV10, G₀W₀'s two edge states lie 0.89 eV apart. With bare exact exchange in place of r²SCAN's exchange and correlation they would lie 5.7 eV apart, so screening takes back 4.3 eV. The quasiparticles' weights Z are 0.76 at the top and 0.78 at the bottom.", "Convergence: 64 k-points, with the screening and the empty bands cut off at 100 eV, give an unconverged 1.28 eV. Extrapolating the mesh, from 32 and 64 points, changes that by +0.03 eV. Extrapolating the basis, by runs with harder PAW files and cutoffs of up to 260 eV on a coarser mesh, and by a remainder that is fitted to higher cutoffs in small cells, changes it by +0.03 eV. The numerical error is about ±0.06 eV, mostly from the basis.", "Spin–orbit coupling narrows r²SCAN's gap by 0.26 eV, and with its effect on each edge G₀W₀ would give about 1.09 eV."], "on_the_method": {"caveats": ["The numerical error is about ±0.06 eV, mostly from the basis."], "uncertainty_of_the_calculation": {"band gap": "0.06 eV"}}}, "run_times": {"this_calculation": ["G₀W₀@r²SCAN quasiparticle energies with their ground state, 4 runs (7 atoms): from 1.7 min (4 k-points, 611 bands, 100 eV screening cutoff) to 7.1 min (32 k-points, 611 bands, 100 eV screening cutoff) on 4 vCPUs, summing to 17 min.", "G₀W₀@r²SCAN quasiparticle energies with their ground state, 2 runs (7 atoms): 7.8 min (4 k-points, 2,392 bands, 260 eV screening cutoff) and 11 min (4×4×4 k-mesh, 611 bands, 100 eV screening cutoff) on 16 vCPUs (Intel Xeon).", "r²SCAN+rVV10 single point with band energies, 2 runs (7 atoms, 5×5×5 k-mesh): 25 s (bands at 8 k-points) and 31 s (bands at 1 k-point) on 4 vCPUs (AMD EPYC).", "r²SCAN single point, 2 runs (7 atoms): 10 s (36 k-points) and 23 s (147 k-points) on 4 vCPUs.", "r²SCAN single point with band energies, 5 runs (7 atoms, 5×5×5 k-mesh): from 8 s (bands at 1 k-point) to 53 s (bands at 61 k-points) on 4 vCPUs, summing to 2.3 min.", "r²SCAN+SOC single point with band energies (7 atoms, 75 k-points, with a search for the band edges over many further k-points): 47 s on 16 vCPUs (AMD EPYC).", "Together these used 6.7 vCPU-hours."]}}